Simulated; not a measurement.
{"material": "amorphous SiO₂/largely crystalline HfO₂ with an oxide layer of 75% Ra and 25% Y", "family": "dipole layers between amorphous silica and largely crystalline hafnia", "design": {"dopant": "Ra", "codopant": "Y", "share": 25}, "added_cations_1e14_per_cm2": {"Ra": 5.44, "Y": 1.81}, "method": "Learned potentials made this structure. NEP89 quenched the two films, and PET-MAD relaxed them, and then, with every mass set to 25 u, melted the middle of the stack at 5000 K, held it at 3200 K for 4.5 ps, cooled it to 1400 K in 9 ps and then to 100 K, and relaxed it. r²SCAN at 500 eV (PAW, Γ point, dipole correction) then relaxed it for up to 12 steps, towards 0.12 eV/Å. Atoms tagged 0 stayed where the potentials put them, and those tagged 2 moved as one body. The undoped stacks' and crystalline oxides' values were calculated beforehand in the DFT code, with the same PAW files. A threshold shift is the vacuum step of a blank, which is the same stack with a layer of HfO₂, less this stack's.", "check_against_measurements": "This method missed its check: for six elements, differences between mean shifts were 0.32 V off, where 0.25 was allowed and predicting no change gives 0.44. That supports a large change's direction, and not its size. The other quantities are unchecked. No measured shift was compared for Ra. Measured with Y alone, in other stacks: −0.14 V for 0.1 nm of its oxide, and −0.22 V for 0.7 nm (Zheng et al., IEEE Transactions on Electron Devices, 2022).", "limits": "There is no silicon channel, gate metal or fixed charge, and the layer was put at the interface by hand. The potentials have no explicit long-range electrostatics. PET-MAD's energies favour large dipoles more than r²SCAN's do, so it probably exaggerates differences between layers. The slab's free faces can set its gap. The melt's height is fixed by an assumed volume for each oxide, which the added thickness mostly repeats.", "note": "This is one small glass. Its step scatters from glass to glass by 0.6 to 1.2 V, depending on the layer, so only the mean of many is a prediction. A state's shares are as the DFT code divides it among the atoms, and another division would give other shares.", "zero_of_the_shifts": "The blank only adds HfO₂ to HfO₂, which should shift nothing, yet its vacuum step lies 0.26 ± 0.05 V from that of the stack with no layer, for an unknown cause. So the zero of these shifts is unsure by about that much, and those from the blank were mostly more negative than the measured ones.", "threshold_shift_of_all_cells_V": {"mean": -0.952, "standard_error": 0.089, "cells": 128, "mean_from_the_stack_with_no_layer": -0.687}, "r2SCAN": {"vacuum_step_hafnia_less_silica_eV": -1.078, "slab_gap_eV": 3.218, "highest_filled_state_shares": {"O": 0.94, "Si": 0.01, "Hf": 0.01, "Ra": 0.02, "Y": 0.02}, "lowest_empty_state_shares": {"O": 0.43, "Si": 0.0, "Hf": 0.57, "Ra": 0.0, "Y": 0.0}, "threshold_shift_V": -0.446, "largest_force_left_eV_per_angstrom": 0.541, "dopants": {"Ra": {"effective_coordination_number": 6.2, "oxygen_bond_angstrom": 2.807, "share_of_its_oxygens_on_Si": 0.46, "share_of_its_oxygens_on_Hf": 0.5}, "Y": {"effective_coordination_number": 4.35, "oxygen_bond_angstrom": 2.185, "share_of_its_oxygens_on_Si": 0.75, "share_of_its_oxygens_on_Hf": 0.12}}, "Si_O_Si_bridges": 43, "oxygens_on_one_Si": 10, "O_O_bonds": 0}, "structure_from_the_learned_potentials": {"cell_angstrom": [10.5, 10.5, 30.0], "elements": "O Si Si O O O Si O O O O Si O Si Si O Si Si O O O Si Si O O O O O O O O O Si O O O Si Si O O O Si O O O O Si O Si O Si O O O O Si O O Si Si O O Si Si O O Si O Si O O O Hf O O Hf O O Hf O O O Hf Hf Hf O O Hf O O Hf O O Hf O O O Hf O O O O O O Hf Hf O O O O O O O O O O O Hf Hf O O O O O O Hf Hf O O Hf O O Hf Hf Hf O O O O Hf O Hf Hf Hf O O Ra Ra O Y O Ra O Ra O Y Ra O O Ra O", "tags": "11011110011110101111101110110111100101000000001100000110011111001001000012212211222112212211122211111112211121121222122111212212221122222111122111111111111111111", "positions_angstrom": [[1.724, 2.564, 9.483], [1.65, 8.036, 9.567], [0.545, 3.571, 8.955], [4.532, 6.009, 13.173], [0.084, 4.645, 10.088], [8.438, 2.976, 12.069], [5.421, 4.83, 13.887], [4.433, 6.752, 5.368], [5.133, 9.379, 5.864], [8.688, 9.66, 10.728], [4.839, 5.476, 9.597], [9.924, 6.044, 10.624], [9.312, 0.698, 12.807], [8.955, 9.348, 7.004], [2.756, 9.864, 14.259], [5.259, 4.156, 5.424], [0.246, 8.302, 13.914], [8.553, 9.792, 12.365], [4.52, 2.087, 9.708], [3.56, 9.573, 12.802], [6.75, 4.713, 12.881], [8.358, 6.497, 8.258], [3.425, 10.106, 11.279], [3.13, 3.698, 11.431], [4.82, 3.325, 14.112], [4.256, 7.725, 7.805], [8.749, 6.674, 9.757], [9.036, 5.518, 11.884], [6.817, 6.023, 8.182], [2.369, 9.182, 10.446], [9.414, 8.571, 13.001], [2.941, 0.897, 14.761], [5.541, 0.788, 9.518], [9.848, 2.943, 7.981], [9.446, 10.3, 8.218], [3.35, 8.765, 15.26], [4.066, 5.213, 5.802], [3.063, 2.455, 10.419], [5.896, 3.523, 7.834], [5.955, 1.586, 5.909], [10.474, 4.151, 5.691], [6.244, 3.152, 6.288], [1.408, 8.662, 8.041], [2.59, 8.597, 5.801], [10.284, 9.016, 6.079], [8.441, 7.936, 7.578], [7.791, 4.422, 11.698], [9.7, 1.514, 10.308], [6.064, 0.06, 6.522], [7.864, 3.404, 6.102], [1.165, 8.214, 6.508], [2.559, 4.74, 5.354], [1.379, 4.453, 7.857], [7.175, 0.977, 9.651], [0.596, 2.59, 12.439], [1.242, 4.994, 6.306], [0.971, 6.608, 6.337], [2.63, 6.71, 9.543], [9.757, 1.993, 11.897], [8.733, 0.37, 9.639], [4.877, 10.182, 10.542], [7.102, 4.33, 10.194], [9.262, 3.897, 6.766], [3.867, 6.323, 8.595], [2.847, 1.13, 11.408], [5.434, 0.229, 8.022], [4.122, 8.143, 6.207], [0.511, 7.278, 10.515], [6.134, 4.733, 8.895], [9.126, 5.378, 7.408], [7.634, 10.082, 6.365], [3.843, 5.244, 7.401], [2.112, 2.113, 20.259], [5.583, 7.602, 22.829], [5.582, 10.326, 22.636], [0.568, 3.952, 18.036], [9.082, 7.602, 22.828], [7.334, 5.116, 24.59], [7.371, 9.47, 17.852], [7.602, 3.711, 20.536], [9.085, 10.325, 22.636], [0.332, 2.675, 24.64], [9.082, 3.823, 24.217], [9.551, 3.517, 20.979], [7.477, 2.198, 18.923], [3.832, 5.117, 24.591], [9.08, 2.352, 22.828], [5.708, 7.412, 19.984], [3.832, 7.925, 24.642], [7.332, 2.674, 24.646], [8.883, 9.99, 20.489], [0.361, 6.205, 20.995], [7.033, 6.376, 21.001], [9.084, 9.072, 24.219], [0.333, 7.924, 24.642], [0.333, 10.367, 24.593], [7.434, 9.858, 15.985], [2.364, 5.464, 20.288], [7.007, 9.142, 20.348], [1.258, 7.225, 13.239], [7.029, 2.97, 17.198], [9.008, 8.515, 18.789], [0.135, 1.63, 21.037], [0.331, 5.117, 24.591], [2.083, 3.822, 24.217], [0.02, 7.374, 19.445], [4.039, 6.398, 20.988], [8.735, 0.517, 18.726], [7.332, 10.365, 24.593], [9.392, 3.171, 18.971], [3.703, 1.019, 21.054], [9.084, 5.076, 22.633], [3.518, 3.766, 20.554], [2.083, 10.325, 22.636], [5.583, 5.076, 22.634], [5.583, 2.351, 22.83], [5.582, 2.452, 19.733], [5.583, 3.823, 24.217], [7.332, 6.487, 23.117], [5.535, 5.395, 19.008], [10.28, 5.892, 18.094], [2.345, 5.104, 18.322], [2.083, 2.351, 22.828], [6.255, 7.826, 18.06], [3.833, 2.675, 24.643], [3.832, 1.236, 23.119], [5.592, 4.321, 20.637], [7.333, 7.924, 24.644], [2.082, 5.076, 22.634], [2.083, 9.072, 24.218], [0.945, 3.894, 20.289], [4.36, 9.055, 20.299], [0.332, 6.486, 23.116], [5.583, 9.073, 24.219], [0.331, 1.236, 23.118], [2.082, 7.603, 22.826], [3.832, 10.366, 24.594], [1.897, 0.19, 19.381], [0.184, 9.053, 20.752], [2.324, 9.328, 20.619], [2.004, 7.651, 19.434], [7.332, 1.237, 23.119], [3.832, 6.487, 23.116], [5.544, 0.288, 20.426], [0.202, 3.111, 16.37], [10.385, 7.899, 15.425], [1.998, 6.544, 15.905], [7.717, 5.595, 17.213], [2.026, 2.461, 18.316], [2.553, 2.679, 13.446], [5.925, 5.415, 15.323], [5.86, 8.213, 14.403], [2.234, 4.657, 14.061], [4.307, 3.396, 17.195], [7.465, 1.052, 21.001], [2.59, 5.758, 12.316], [7.269, 1.717, 14.659], [7.081, 9.929, 12.938], [6.11, 0.416, 18.471], [0.664, 0.524, 16.873], [1.133, 9.726, 14.009]]}, "structure_after_r2SCAN": {"cell_angstrom": [10.5, 10.5, 30.0], "elements": "O Si Si O O O Si O O O O Si O Si Si O Si Si O O O Si Si O O O O O O O O O Si O O O Si Si O O O Si O O O O Si O Si O Si O O O O Si O O Si Si O O Si Si O O Si O Si O O O Hf O O Hf O O Hf O O O Hf Hf Hf O O Hf O O Hf O O Hf O O O Hf O O O O O O Hf Hf O O O O O O O O O O O Hf Hf O O O O O O Hf Hf O O Hf O O Hf Hf Hf O O O O Hf O Hf Hf Hf O O Ra Ra O Y O Ra O Ra O Y Ra O O Ra O", "tags": "11011110011110101111101110110111100101000000001100000110011111001001000012212211222112212211122211111112211121121222122111212212221122222111122111111111111111111", "positions_angstrom": [[1.694, 2.504, 9.424], [1.622, 7.986, 9.557], [0.545, 3.571, 8.955], [4.528, 5.783, 12.815], [0.098, 4.63, 10.098], [8.308, 2.863, 12.049], [5.248, 4.598, 13.665], [4.433, 6.752, 5.368], [5.133, 9.379, 5.864], [8.922, 9.52, 10.624], [4.841, 5.486, 9.59], [9.897, 6.003, 10.639], [9.208, 0.58, 12.741], [8.955, 9.348, 7.004], [3.022, 9.838, 14.201], [5.259, 4.156, 5.424], [0.552, 8.266, 13.838], [8.707, 9.566, 12.252], [4.497, 2.018, 9.744], [3.791, 9.519, 12.739], [6.776, 4.654, 12.947], [8.358, 6.497, 8.258], [3.441, 10.014, 11.246], [2.987, 3.553, 11.427], [4.724, 3.079, 13.731], [4.256, 7.725, 7.805], [8.719, 6.613, 9.769], [9.015, 5.434, 11.887], [6.817, 6.023, 8.182], [2.391, 9.055, 10.467], [9.68, 8.491, 12.963], [3.268, 0.85, 14.69], [5.531, 0.735, 9.532], [9.848, 2.943, 7.981], [9.446, 10.3, 8.218], [3.603, 8.743, 15.193], [4.066, 5.213, 5.802], [2.991, 2.333, 10.429], [5.896, 3.523, 7.834], [5.955, 1.586, 5.909], [10.474, 4.151, 5.691], [6.244, 3.152, 6.288], [1.408, 8.662, 8.041], [2.59, 8.597, 5.801], [10.284, 9.016, 6.079], [8.441, 7.936, 7.578], [7.755, 4.348, 11.715], [9.649, 1.493, 10.286], [6.064, 0.06, 6.522], [7.864, 3.404, 6.102], [1.165, 8.214, 6.508], [2.559, 4.74, 5.354], [1.379, 4.453, 7.857], [7.17, 0.836, 9.714], [0.456, 2.562, 12.387], [1.242, 4.994, 6.306], [0.971, 6.608, 6.337], [2.576, 6.646, 9.475], [9.64, 1.909, 11.879], [8.753, 0.296, 9.642], [4.869, 10.087, 10.474], [7.072, 4.306, 10.203], [9.262, 3.897, 6.766], [3.867, 6.323, 8.595], [2.754, 0.979, 11.341], [5.434, 0.229, 8.022], [4.122, 8.143, 6.207], [0.473, 7.234, 10.472], [6.134, 4.733, 8.895], [9.126, 5.378, 7.408], [7.634, 10.082, 6.365], [3.843, 5.244, 7.401], [2.206, 1.467, 19.725], [5.671, 6.904, 22.297], [5.669, 9.627, 22.104], [0.718, 3.364, 17.401], [9.17, 6.904, 22.296], [7.422, 4.418, 24.058], [7.457, 8.852, 17.352], [7.712, 3.086, 19.87], [9.173, 9.627, 22.104], [0.42, 1.977, 24.108], [9.17, 3.125, 23.685], [9.629, 2.751, 20.35], [7.529, 1.562, 18.305], [3.919, 4.418, 24.059], [9.168, 1.653, 22.296], [5.789, 6.781, 19.451], [3.919, 7.226, 24.111], [7.42, 1.976, 24.114], [8.973, 9.325, 19.964], [0.476, 5.586, 20.478], [7.09, 5.697, 20.485], [9.172, 8.374, 23.687], [0.421, 7.226, 24.11], [0.421, 9.669, 24.061], [7.546, 9.309, 15.534], [2.431, 4.796, 19.798], [7.074, 8.499, 19.853], [1.501, 7.209, 13.106], [7.107, 2.364, 16.611], [9.062, 7.852, 18.327], [0.202, 0.911, 20.493], [0.419, 4.419, 24.059], [2.171, 3.124, 23.685], [0.081, 6.703, 18.903], [4.106, 5.751, 20.474], [8.792, -0.141, 18.221], [7.42, 9.667, 24.061], [9.549, 2.429, 18.317], [3.799, 0.363, 20.532], [9.172, 4.378, 22.101], [3.596, 3.119, 20.028], [2.171, 9.627, 22.104], [5.671, 4.378, 22.102], [5.671, 1.653, 22.298], [5.67, 1.829, 19.193], [5.671, 3.125, 23.686], [7.42, 5.789, 22.585], [5.589, 4.797, 18.485], [10.292, 5.224, 17.593], [2.404, 4.485, 17.838], [2.171, 1.652, 22.296], [6.304, 7.227, 17.538], [3.92, 1.977, 24.111], [3.92, 0.538, 22.587], [5.689, 3.688, 20.071], [7.421, 7.226, 24.112], [2.169, 4.378, 22.102], [2.17, 8.374, 23.686], [0.995, 3.242, 19.81], [4.44, 8.406, 19.739], [0.419, 5.788, 22.584], [5.671, 8.374, 23.687], [0.419, 0.538, 22.586], [2.17, 6.904, 22.294], [3.92, 9.668, 24.062], [1.986, -0.464, 18.87], [0.274, 8.389, 20.237], [2.395, 8.656, 20.066], [2.065, 7.016, 18.845], [7.419, 0.538, 22.587], [3.92, 5.789, 22.584], [5.631, -0.352, 19.892], [0.777, 2.713, 15.623], [10.798, 7.95, 15.393], [2.526, 6.416, 15.84], [7.681, 5.027, 16.638], [2.064, 1.841, 17.84], [2.219, 2.595, 13.654], [5.482, 5.154, 15.166], [5.882, 7.792, 14.019], [2.282, 4.632, 13.981], [4.326, 2.797, 16.655], [7.559, 0.41, 20.487], [2.553, 5.584, 12.152], [6.705, 1.176, 14.097], [7.169, 9.476, 12.589], [6.19, -0.207, 17.958], [0.556, -0.067, 16.487], [1.398, 9.731, 13.865]]}, "run_times": ["melt and quench of 2 cells with the learned potential PET-MAD, 64 runs (161 atoms): 4,298 to 8,013 s each on 4 vCPUs (AMD EPYC).", "r²SCAN relaxation, 128 runs (161 atoms): 317 to 2,439 s each on 16 vCPUs (AMD EPYC, Intel Xeon).", "HSE06 single point, 4 runs (161 atoms): 705 to 939 s each on 16 vCPUs (AMD EPYC, Intel Xeon)."]}